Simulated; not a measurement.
{"formula": "Na3TeO3F3", "space_group": "R3", "property": "spin–orbit splittings at the band edges", "method": {"name": "r²SCAN with spin–orbit coupling", "program": "dft", "known_error": "In our tests on 11 semiconductors with no atom heavier than tellurium, r²SCAN's split-off energies were typically 5% under the measured ones (in Carrier and Wei, arXiv:cond-mat/0403409), while its gaps are usually too narrow, and its spin splittings have had only one test against measurement (Sakano et al., arXiv:1205.3005)."}, "notes": ["The bands, and so the gap, were made self-consistent with spin–orbit coupling, with no atom moved.", "Coordinates of k are in the reciprocal axes of the conventional cell.", "The remaining notes are on the crystal's structure and ground state.", "The gap in r²SCAN is typically 20 to 30% too narrow, by our tests."], "structure": {"cell": {"a": 5.659, "c": 14.388}, "sites": [["Na", "3a", 0, 0, 0], ["Na", "3a", 0, 0, 0.2081], ["Na", "3a", 0, 0, 0.4864], ["Te", "3a", 0, 0, 0.7209], ["O", "9b", 0.0191, 0.3978, 0.4399], ["F", "9b", 0.0943, 0.6983, 0.2886]], "relaxed_in": "r²SCAN", "starting_structure": "a calculated one from the Open Quantum Materials Database"}, "values": {"r²SCAN_gap_without_the_coupling_eV": 3.36, "r²SCAN_gap_with_the_coupling_eV": 3.36, "valence_top_at": "near k = (0, 0.5, 0.25)", "conduction_bottom_at": "Γ", "valence_spin_splitting_meV": 0, "conduction_spin_splitting_meV": 0, "conduction_spin_splitting_coefficient_α_eV_Å": "under 0.05"}, "ground_state": {"method": "r²SCAN", "program": "dft", "energy_above_hull_meV_per_atom": 38, "magnetic_order": "none"}, "notes_on_the_results": {"notes": ["Without the coupling, neither edge is a threefold level that lies clear of the other bands, so no split-off energy is given.", "Spins at the valence edge: the band's two branches lie within 1 meV of each other. The edge is a valley away from the k-points at which time reversal makes them meet, so it has no linear coefficient.", "Spins at the conduction edge: the band's two branches lie within 1 meV of each other. Near Γ they have no splitting that is linear in k, or one with a coefficient under 0.05 eV Å. The fit gives about 0.032, which is too small to be resolved here."]}, "run_times": {"this_property": ["r²SCAN+SOC single point with band energies (10 atoms, 4×4×4 k-mesh, with a search for the band edges over many further k-points): 12 s on 16 vCPUs (Intel Xeon)."]}}